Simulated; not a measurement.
{"formula": "Cs5FeO4", "space_group": "P2_1/c", "property": "magnetic ground state among collinear orders", "method": {"name": "r²SCAN+U+rVV10 (U = 2.5 eV on Fe)", "program": "dft", "known_error": "On oxides and halides with a U in our tests, it told rightly whether a magnet has a net moment or is an antiferromagnet in 158 of 184, missed measured ordered moments by 0.3 μB on average, and gave an order to 10 of 11 that really have none. Its competing phases and elements may have used any of our builds. Put on one zero, their energies agreed within 0.13 meV per atom in nine of ten, but about one magnetic run in fifty ended in another state."}, "notes": ["The moments are spins alone, and a site's is that within a sphere whose radius is about 0.4 of its atom's shortest bond.", "A label such as O1 counts that element's sites, in the structure's order.", "In our tests on oxides, the gap in r²SCAN with a U missed measured ones by 0.5 eV on average, and was about as often too wide as too narrow."], "caution": "Some of these results are doubtful; see the notes after them.", "structure": {"cell": {"a": 11.309, "b": 12.618, "c": 7.189, "beta": 99.65}, "sites": [["Cs", "4e", 0.0037, 0.1399, 0.4234], ["Cs", "4e", 0.1319, 0.0721, 0.9507], ["Cs", "4e", 0.2667, 0.7014, 0.5033], ["Cs", "4e", 0.3525, 0.175, 0.6766], ["Cs", "4e", 0.4955, 0.5762, 0.2475], ["Fe", "4e", 0.2465, 0.5327, 0.8921], ["O", "4e", 0.1102, 0.5975, 0.7453], ["O", "4e", 0.2299, 0.5358, 0.1517], ["O", "4e", 0.258, 0.1135, 0.3215], ["O", "4e", 0.3901, 0.6065, 0.8586]], "relaxed_in": "r²SCAN+U+rVV10 (U = 2.5 eV on Fe)", "starting_structure": "a calculated one from the Materials Project"}, "values": {"magnetic_order": "ferrimagnetic", "kind_of_order_is_decided_in_this_method": false, "net_moment_μB_per_formula_unit": 2.5, "magnetisation_T": 0.12, "site_moments_μB": {"Fe": [3.69, -3.69], "O1": [0.18, -0.18], "O2": [0.18, -0.18], "O3": [0.17, -0.17], "O4": [0.17, -0.17]}, "list_of_orders": [{"order": "spins opposed in all of the Fe–Fe pairs at 5.74 Å, all at 6.09 Å and half at 6.56 Å", "energy_meV_per_magnetic_atom": -1.1}, {"order": "spins opposed in none of the Fe–Fe pairs at 5.74 Å, all at 6.09 Å and half at 6.56 Å", "energy_meV_per_magnetic_atom": -0.9}, {"order": "spins opposed in all of the Fe–Fe pairs at 5.74 Å, all at 6.09 Å and none at 6.56 Å", "energy_meV_per_magnetic_atom": -0.8}, {"order": "spins opposed in none of the Fe–Fe pairs at 5.74 Å, all at 6.09 Å and all at 6.56 Å", "energy_meV_per_magnetic_atom": -0.7}, {"order": "the ground state's order (spins opposed in half of the Fe–Fe pairs at 5.74 Å, half at 6.09 Å and half at 6.56 Å)", "energy_meV_per_magnetic_atom": -0.4}, {"order": "parallel spins", "energy_meV_per_magnetic_atom": 0}]}, "ground_state": {"method": "r²SCAN+U+rVV10", "program": "dft", "energy_above_hull_meV_per_atom": 0}, "notes_on_the_results": {"notes": ["By their coarse meshes of k-points, the list's energies can be several meV off.", "The magnetic order is undecided, since the lowest states are too close to rank with confidence. One of them has opposed spins and no net moment, and the values are for another. Spins are opposed in half of the Fe–Fe pairs at 5.74 Å and in half at 6.09 Å.", "No state is clearly lower than this one, of those found from 14 collinear starts. The list's distances and energies, per Fe, are from rougher runs with fewer k-points, on the structure relaxed from parallel spins. With the full k-points, and relaxed only where that promised a gain, this state lies 0.4 meV per Fe below parallel spins. Relaxing this order promised next to no gain, so its structure is the one to which the parallel start relaxed. The gap depends on the order: in r²SCAN+U+rVV10 and on the same k-points, another state, with opposed spins and no net moment, has a gap that is 0.06 eV wider. The list leaves out further states, from −0.6 up."]}}